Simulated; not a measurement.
{"formula": "YAgP2Se6", "space_group": "P-31c", "property": "one free layer's structure and bands, and the energy to peel it off the crystal", "method": {"name": "r²SCAN+rVV10, with HSE06 for the gap that is marked so", "program": "dft", "known_error": "In our tests its exfoliation energies lay within the wide scatter of measurements for three crystals and 35% under the one measurement for a fourth, the gaps of 11 monolayers were on average a fifth narrower than tunnelling spectra give on a substrate (which itself narrows them), and the ionisation energies of three dichalcogenides were within 0.15 eV of the usual values on a substrate, so that with the narrow gaps their affinities came out 0.4 to 0.6 eV too large, while wide-gap BN's ionisation energy was 1.5 eV too small. Those tests were all without HSE06."}, "notes": ["The layer's values leave out spin–orbit coupling.", "The shortest contact between the crystal's layers is Se–Se.", "The layer was relaxed with about 14 Å of vacuum between its images, keeping its symmetry, and wasn't tested for distortions or unstable vibrations. Its cell is converged to about 0.3% by its stress, with any steps made between relaxations in fixed cells.", "The space group and the ground state are the bulk crystal's, as are the sizes of the errors in the later notes, though their warnings about the method hold for the layer too.", "The remaining notes are on the crystal's structure and ground state.", "r²SCAN+rVV10 puts Cu's and Ag's filled d levels too high, so such a compound's gap is typically 0.6 to 1.1 eV too narrow, and can close."], "caution": "Some of these results are doubtful; see the notes after them.", "values": {"exfoliation_energy_meV_per_Å2": 16.2, "exfoliation_energy_meV_per_atom": 61, "layer_band_gap_eV": 1.96, "layer_gap_is_direct": null, "layer_least_direct_gap_eV": 2.02, "layer_least_direct_gap_at": "K", "layer_band_gap_hse06_eV": 2.56, "layer_ionisation_energy_eV": 6.0, "layer_electron_affinity_eV": 4.04, "layer_magnetic_order": "none", "layer_thickness_between_outermost_nuclei_Å": 3.58, "layer_strain_when_freed_percent": 0.0, "layer_spacing_in_the_crystal_Å": 6.75, "shortest_contact_between_layers_Å": 3.83}, "structure": {"free_layer": {"layer_group_in_its_standard_setting": "p312", "cell": {"a": 6.601, "b": 6.601, "gamma": 120.0}, "columns": ["element", "x", "y", "height_Å"], "atoms": [["Ag", 0.6667, 0.3333, 0.0], ["Y", 0.0, 0.0, 0.0], ["P", 0.3333, 0.6667, -1.13], ["P", 0.3333, 0.6667, 1.13], ["Se", 0.0194, 0.6708, -1.79], ["Se", 0.3292, 0.3486, -1.79], ["Se", 0.6514, 0.9806, -1.79], ["Se", 0.0194, 0.3486, 1.79], ["Se", 0.3292, 0.9806, 1.79], ["Se", 0.6514, 0.6708, 1.79]], "relaxed_in": "r²SCAN+rVV10"}, "bulk_crystal": {"cell": {"a": 6.601, "c": 13.504}, "sites": [["Ag", "2c", "1/3", "2/3", 0.25], ["Y", "2a", 0, 0, 0.25], ["P", "4f", "1/3", "2/3", 0.6663], ["Se", "12i", 0.0195, 0.3477, 0.6173]], "relaxed_in": "r²SCAN+rVV10", "starting_structure": "a guess, made by putting other elements into another crystal's structure, and relaxing or resizing it with learned potentials"}}, "ground_state": {"method": "r²SCAN+rVV10", "program": "dft", "energy_above_hull_meV_per_atom": 0, "magnetic_order": "none"}, "notes_on_the_results": {"notes": ["The layer's gap comes out indirect, with its valence top at a point 0.7 of the way from Γ to K and its conduction bottom at K, but by under 0.1 eV, too little for the method to settle.", "In HSE06, by the DFT code, at the same positions and without spin–orbit coupling, the layer's gap is 2.56 eV, direct or nearly so. The crystal's gap in HSE06 is 2.41 eV."]}, "run_times": {"this_property": ["r²SCAN+rVV10 single point, 8 runs: from 12 s (10 atoms, 16 k-points, cell with vacuum) to 43 s (20 atoms, 32 k-points) on 4 vCPUs (AMD EPYC), summing to 3.5 min.", "r²SCAN+rVV10 single point, 3 runs (20 atoms, 32 k-points): 11 to 14 s each on 16 vCPUs (AMD EPYC), summing to 36 s.", "r²SCAN+rVV10 relaxation in a fixed cell, 2 runs (10 atoms, 16 k-points, cell with vacuum, 5 steps): 21 s each on 4 vCPUs (AMD EPYC).", "r²SCAN+rVV10 single point with band energies, 2 runs (10 atoms, 16 k-points, cell with vacuum): 22 s (bands at 11 k-points) and 27 s (bands at 18 k-points) on 4 vCPUs (AMD EPYC).", "r²SCAN+rVV10 single point with band energies (10 atoms, 16 k-points, bands at 25 k-points, cell with vacuum): 15 s on 16 vCPUs (AMD EPYC).", "HSE06 single point with band energies (10 atoms, 12 k-points, bands at 2 k-points, cell with vacuum): 43 s on 16 vCPUs (AMD EPYC).", "HSE06 single point with band energies (20 atoms, 32 k-points, bands at 4 k-points): 66 s on 16 vCPUs (AMD EPYC).", "Together these used 63 vCPU-minutes."]}}